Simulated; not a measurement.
{"formula": "NaAuIn2", "space_group": "Cmcm", "property": "orbital make-up of the electronic states", "method": {"name": "r²SCAN, with Löwdin's projections of the states", "program": "our DFT code", "known_error": "In our tests on 61 crystals, our DFT code and VASP agreed within 0.05 eV on a centre and 1 point on a share nine times in ten, but another choice of orbitals often changes a share by 10 to 60% of itself, and typically moves a centre by 0.1 eV, or by 0.3 for an early metal's d and 0.7 for a metal's p."}, "notes": ["Our DFT code projects the states on free atoms' orbitals, made orthogonal by Löwdin's method, and our own script averages over energy, so counts and shares are approximate.", "A shell's centre is the mean energy of the middle 80% of its filled states, over all its element's atoms, and its marks are the means around their 10% and 90% points. Its count includes its share of the bonds, so a formally empty shell has one too.", "Energies are from the Fermi level, and states are counted down to −12 eV, or −17 for In 5s and In 5p. A shell may have gaps between its marks, so its centre is a mean and needn't be a level. Weight in a distant band can pull a mark far out, and the centre too.", "Densities of states are of both spins, and are converged to about 5%, except beside narrow peaks and in dips. Those at the Fermi level are averaged over about 0.1 eV, so beside a steep edge they take in its tail.", "The rest of the states lies in shells that aren't named, such as most elements' outer s, or in no orbital, as between the atoms. Most metals' empty p shells aren't projected on, so their neighbours' counts and shares take in part of that weight.", "These states are calculated without spin–orbit coupling, which would split Au 5d and In 5p."], "values": {"filled_shells": {"Au 5d": {"electrons_per_atom": 9.6, "centre_eV": -4.96, "lower_mark_eV": -5.8, "upper_mark_eV": -4.0}, "In 5s": {"electrons_per_atom": 1.3, "centre_eV": -5.53, "lower_mark_eV": -8.3, "upper_mark_eV": -1.6}, "In 5p": {"electrons_per_atom": 2.2, "centre_eV": -2.91, "lower_mark_eV": -6.9, "upper_mark_eV": -0.4}}, "states_at_the_fermi_level_per_eV_per_atom": 0.31, "mean_states_per_eV_per_atom_in_ranges_from_the_fermi_level": {"−1.5 to 0 eV": 0.36, "−0.3 to 0 eV": 0.35, "0 to 0.3 eV": 0.3, "0 to 1.5 eV": 0.27}, "shares_at_the_fermi_level_percent": {"In 5p": 72, "In 5s": 11, "Au 5d": 5, "the rest": 12}, "states_at_the_fermi_level_per_eV_per_atom_of_its_element": {"Au 5d": 0.064, "In 5s": 0.068, "In 5p": 0.45}}, "structure": {"cell": {"a": 4.487, "b": 10.437, "c": 7.905}, "sites": [["Na", "4c", 0, 0.0692, 0.25], ["Au", "4c", 0, 0.7837, 0.25], ["In", "8f", 0, 0.3605, 0.0522]], "relaxed_in": "r²SCAN", "starting_structure": "a calculated one from the Materials Project"}, "ground_state": {"method": "r²SCAN", "program": "our DFT code", "energy_above_hull_meV_per_atom": 0, "magnetic_order": "none"}, "notes_on_the_results": {"notes": ["Within 1.5 eV of the Fermi level the density of states, per eV and atom and averaged over about 0.1 eV, is highest (0.42) at −0.70 eV. Within 1.5 eV of the Fermi level it is lowest (0.24) at +0.65 eV."]}, "run_times": {"this_property": ["Our DFT code, r²SCAN single point with density of states (8 atoms, 405 k-points, 2,304-point k-mesh for the density of states): 21 s on 16 vCPUs (AMD EPYC)."]}}